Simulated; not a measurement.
{"formula": "BaCa2LaTe4", "space_group": "P2/m", "property": "plasma frequency and Fermi velocity", "method": {"name": "r²SCAN+rVV10", "program": "The DFT code and BoltzTraP2 26.3.1", "known_error": "In our tests on 28 metals, its plasma frequencies missed the measured ones by 13% in the median and were mostly too high, most of all in the magnets Fe and FeSn, at 1.7 and 2.6 times the measured."}, "notes": ["BoltzTraP2 interpolated the bands from 540 irreducible k-points. The sums over the Fermi surface are at 300 K, without spin–orbit coupling. The plasma frequency is Drude's, unscreened. All electrons are taken to have one mean free path λ, which isn't calculated. Correlations that make electrons heavier are left out."], "structure": {"cell": {"a": 7.983, "b": 4.591, "c": 8.03, "beta": 109.2}, "sites": [["Ba", "1a", 0, 0, 0], ["Ca", "1e", 0.5, 0.5, 0], ["Ca", "1g", 0.5, 0, 0.5], ["La", "1f", 0, 0.5, 0.5], ["Te", "2m", 0.2634, 0, 0.7455], ["Te", "2n", 0.2698, 0.5, 0.2669]], "relaxed_in": "r²SCAN+rVV10", "starting_structure": "a calculated one from the Alexandria database"}, "values": {"plasma_frequency_eV": 2.83, "rms_fermi_velocity_1e5_m_per_s": 5.87, "resistivity_times_mean_free_path_1e-16_ohm_m2": 36.3, "lowest_plasma_frequency_eV": 2.68, "highest_plasma_frequency_eV": 2.97, "resistivity_times_mean_free_path_along_best_axis_1e-16_ohm_m2": 33.8, "resistivity_times_mean_free_path_along_worst_axis_1e-16_ohm_m2": 41.5}, "ground_state": {"method": "r²SCAN+rVV10", "program": "dft", "energy_above_hull_meV_per_atom": 53, "magnetic_order": "none"}, "notes_on_the_results": {"notes": ["The plasma frequency is 2.97 eV along b, 2.83 at 8° from [101] and 2.68 at 8° from [10−1], with a root mean square of 2.83. On their own k-mesh, these sums have 0.31 states per eV and atom at the Fermi level.", "The resistivity times λ is 33.8 × 10⁻¹⁶ Ω m² along b, 34.6 along [101] and 41.5 along [10−1], with a harmonic mean of 36.3."]}, "run_times": {"this_property": ["r²SCAN+rVV10 single point with band energies, 5 runs (8 atoms, 168 k-points): from 13 s (bands at 78 k-points) to 20 s (bands at 320 k-points) on 16 vCPUs (AMD EPYC), summing to 85 s.", "BoltzTraP2, band interpolation and Boltzmann transport, 3 runs (8 atoms, 3 bands): from 3 s (78 irreducible k-points) to 4 s (540 irreducible k-points) on 4 vCPUs (AMD EPYC), summing to 10 s.", "Together these used 23 vCPU-minutes."]}}